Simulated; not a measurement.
{"formula": "K4Np3PuS8", "space_group": "R-3m", "property": "orbital make-up of the electronic states", "method": {"name": "r²SCAN+rVV10, with Löwdin's projections of the states", "program": "our DFT code", "known_error": "In our tests on 61 crystals, our DFT code and VASP agreed within 0.05 eV on a centre and 1 point on a share nine times in ten, but another choice of orbitals often changes a share by 10 to 60% of itself, and typically moves a centre by 0.1 eV, or by 0.3 for an early metal's d and 0.7 for a metal's p."}, "notes": ["Our DFT code projects the states on free atoms' orbitals, made orthogonal by Löwdin's method, and our own script averages over energy, so counts and shares are approximate.", "A shell's centre is the mean energy of the middle 80% of its filled states, over all its element's atoms, and its marks are the means around their 10% and 90% points. Its count includes its share of the bonds, so a formally empty shell has one too.", "Energies are from the valence-band top, and states are counted down to −12 eV, or −17 for K 3p, Np 6d, Pu 6d and S 3p. A shell may have gaps between its marks, so its centre is a mean and needn't be a level. Weight in a distant band can pull a mark far out, and the centre too.", "In reality the 5f states of Np and Pu are much changed by spin–orbit coupling and by correlation, which are left out, so their figures are only a rough guide.", "The shares of the highest filled and the lowest empty state are means over any states that are degenerate with them. Those within 0.3 eV can differ, since a flatter band nearby can outweigh that state.", "The rest of the states lies in shells that aren't named, such as most elements' outer s, or in no orbital, as between the atoms. Most metals' empty p shells aren't projected on, so their neighbours' counts and shares take in part of that weight.", "The d shells of Np and Pu are wide enough to take in part of the neighbours' states, so their weight in the filled states can be too high.", "The remaining notes are on the crystal's structure and ground state.", "A partly filled 5f shell has several states in r²SCAN, and a calculation can end in one that is up to 0.1 eV per atom above the lowest, with another gap and another ranking of the magnetic orders.", "The ground state's moments on neptunium and plutonium are the spins alone, without the orbital moments that spin–orbit coupling brings. The real moments on neptunium and plutonium, and their order, may be quite different, or they may vanish.", "r²SCAN puts the filled 5f levels of neptunium and plutonium too high and the empty ones too low, so the real gap may be much wider than r²SCAN's.", "r²SCAN+rVV10 can choose the wrong magnetic order, or give one to a crystal that really has none."], "caution": "The crystal's structure or ground state is in some doubt; see the notes after the results.", "values": {"filled_shells": {"K 3p": {"electrons_per_atom": 6.0, "centre_eV": -14.63, "lower_mark_eV": -14.8, "upper_mark_eV": -14.4}, "Np 6d": {"electrons_per_atom": 1.9, "centre_eV": null, "lower_mark_eV": null, "upper_mark_eV": -2.6}, "Np 5f": {"electrons_per_atom": 4.2, "centre_eV": -0.74, "lower_mark_eV": -2.2, "upper_mark_eV": -0.4}, "Pu 6d": {"electrons_per_atom": 2.0, "centre_eV": null, "lower_mark_eV": null, "upper_mark_eV": -2.7}, "Pu 5f": {"electrons_per_atom": 5.3, "centre_eV": -1.04, "lower_mark_eV": -2.5, "upper_mark_eV": -0.5}, "S 3p": {"electrons_per_atom": 4.8, "centre_eV": -3.35, "lower_mark_eV": -4.4, "upper_mark_eV": -2.6}}, "shares_within_0.3_eV_of_the_valence_band_top_percent": {"Np 5f": 77, "S 3p": 13, "Pu 5f": 5, "Np 6d": 2, "Pu 6d": 1, "the rest": 1}, "shares_within_0.3_eV_of_the_conduction_band_bottom_percent": {"Pu 5f": 77, "S 3p": 7, "Np 6d": 6, "Np 5f": 5, "Pu 6d": 1, "the rest": 3}, "shares_of_the_highest_filled_state_percent": {"Np 5f": 77, "S 3p": 20, "Pu 5f": 2, "the rest": 1}, "shares_of_the_lowest_empty_state_percent": {"Pu 5f": 85, "Np 6d": 7, "Np 5f": 3, "S 3p": 3, "the rest": 2}, "other_spins_edge_below_the_valence_band_top_eV": 2.34, "other_spins_edge_above_the_conduction_band_bottom_eV": 0.68, "top_and_bottom_have_opposite_spins": false}, "structure": {"cell": {"a": 8.288, "c": 21.755}, "sites": [["K", "3a", 0, 0, 0], ["K", "9e", 0.5, 0, 0], ["Np", "9d", 0.5, 0, 0.5], ["Pu", "3b", 0, 0, 0.5], ["S", "6c", 0, 0, 0.2363], ["S", "18h", 0.1667, 0.8333, 0.0976]], "relaxed_in": "r²SCAN+rVV10", "starting_structure": "a calculated one from the Alexandria database"}, "ground_state": {"method": "r²SCAN+rVV10", "program": "our DFT code", "energy_above_hull_meV_per_atom": 0, "magnetic_order": "ferromagnetic", "kind_of_order_is_decided_in_this_method": false}, "notes_on_the_results": {"notes": ["Part of Np 6d lies far down, among the s bands, which pull its lower mark down to −13.0 eV, and can pull its centre too, which comes out at −4.95 eV, so neither is given as a value.", "Part of Pu 6d lies far down, among the s bands, which pull its lower mark down to −13.0 eV, and can pull its centre too, which comes out at −5.38 eV, so neither is given as a value.", "The highest energy at which K 3p holds most of the states is −14.49 eV, and the next band begins 0.80 eV above that.", "The remaining notes are on the crystal's structure and ground state.", "The magnetic order is undecided, since an order that lay near or below parallel spins in rougher runs has no final run on this structure."]}, "run_times": {"this_property": ["Our DFT code, r²SCAN+rVV10 single point with density of states (16 atoms, 100 k-points, 8×8×8 k-mesh for the density of states, spin-polarised): 8.4 min on 16 vCPUs (AMD EPYC)."]}}